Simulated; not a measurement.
{"formula": "La3NiGa10", "space_group": "Pmmm", "property": "relaxed structure and formation energy", "method": {"name": "r²SCAN", "program": "dft", "known_error": "On alloys and other crystals with few anions or none in our tests, it missed measured formation enthalpies by 0.05 eV per atom and volumes by 1.5% on average. Its competing phases and elements may have used any of our builds. Put on one zero, their energies agreed within 0.13 meV per atom in nine of ten, but about one magnetic run in fifty ended in another state."}, "notes": ["A learned potential took the relaxation's first steps, and DFT finished it. No distortion of lower symmetry was looked for, except any that an order of spins or orbitals brings, so the crystal may be unstable against one.", "The hull is built from a list of measured and predicted phases of these elements, in the same method. Most of those were relaxed by a learned potential and then loosely by DFT, which in a few left the potential's cell as it was.", "In our tests the cohesive energies of 22 transition metals missed by 0.4 eV per atom on average, and a compound carries its elements' errors in proportion.", "The states at the Fermi level are averaged over about 0.1 eV.", "A label such as La1 counts that element's sites, in the structure's order.", "The formation energy is relative to double hcp La, ferromagnetic fcc Ni and α-Ga.", "Our list of phases has no other structure of this formula, so none was compared."], "structure": {"cell": {"a": 4.296, "b": 4.345, "c": 15.283}, "sites": [["La", "1a", 0, 0, 0], ["La", "2s", 0.5, 0, 0.2543], ["Ni", "1d", 0.5, 0, 0.5], ["Ga", "2q", 0, 0, 0.4166], ["Ga", "2r", 0, 0.5, 0.1594], ["Ga", "2r", 0, 0.5, 0.3193], ["Ga", "2t", 0.5, 0.5, 0.0814], ["Ga", "2t", 0.5, 0.5, 0.4167]], "relaxed_in": "r²SCAN", "before_relaxation": {"source": "a calculated one, made by putting other elements into a structure from the Materials Project or the Crystallography Open Database and relaxing it with the learned potential PET-OMat", "space_group": "Pmmm", "cell": {"a": 4.337, "b": 4.351, "c": 15.472}, "sites": [["La", "1a", 0, 0, 0], ["La", "2s", 0.5, 0, 0.2543], ["Ni", "1d", 0.5, 0, 0.5], ["Ga", "2q", 0, 0, 0.4168], ["Ga", "2r", 0, 0.5, 0.1591], ["Ga", "2r", 0, 0.5, 0.3187], ["Ga", "2t", 0.5, 0.5, 0.0811], ["Ga", "2t", 0.5, 0.5, 0.4168]]}}, "values": {"formation_energy_eV_per_atom": -0.664, "energy_above_hull_meV_per_atom": 0, "cohesive_energy_eV_per_atom": 3.87, "band_gap_eV": 0.0, "states_at_fermi_level_per_eV_per_atom": 0.3, "unenhanced_sommerfeld_coefficient_mJ_per_K2_per_mol_of_atoms": 0.71, "density_g_per_cm3": 6.83, "volume_Å3_per_atom": 20.37, "magnetic_order": "none", "dimensions_of_bonding": 3, "is_polar": false, "nearest_neighbours_Å": {"Ga–Ga": 2.44, "Ni–Ga": 2.5, "La–Ga": 3.21}, "neighbours": {"La1": "12 Ga (4 at 3.26 and 8 at 3.30 Å)", "La2": "14 Ga at 3.21 to 3.42 Å", "Ni": "8 Ga (4 at 2.50 and 4 at 2.52 Å) [cube]", "Ga1 and Ga5": "2 Ni at 2.50 to 2.52 Å, 7 Ga (3 at 2.55 to 2.63 and 4 at 3.05 Å) and 2 La at 3.28 to 3.30 Å", "Ga2 and Ga4": "3 Ga at 2.44 to 2.49 Å and 6 La at 3.26 to 3.42 Å", "Ga3": "5 Ga (1 at 2.44, 2 at 2.61 and 2 at 2.63 Å) and 4 La at 3.21 Å"}, "shortest_distances_of_other_pairs_Å": {"La–Ni": 3.76}, "lowest_mixture_of_other_formulas": [{"formula": "La2NiGa7", "space_group": "I4_1md", "share_of_atoms": 0.714, "formation_energy_eV_per_atom": -0.656, "structure_is_by_analogy": true}, {"formula": "LaGa3", "space_group": "C2/m", "share_of_atoms": 0.286, "formation_energy_eV_per_atom": -0.682, "structure_is_by_analogy": true}], "energy_above_that_mixture_meV_per_atom": 0}, "notes_on_the_results": {"notes": ["The relaxed crystal is itself among the listed phases, one built by analogy with a form of Pr₃NiGa₁₀.", "No moments survive from a start with parallel spins."]}, "run_times": {"relaxation_and_ground_state": ["The learned potential PET-OMat, first guess at the structure, which DFT may not use (14 atoms): 10 s on 4 vCPUs (AMD EPYC).", "r²SCAN single point, 3 runs (14 atoms): from 16 s (112 k-points, light settings) to 30 s (112 k-points, spin-polarised, light settings) on 4 vCPUs (AMD EPYC), summing to 76 s.", "r²SCAN single point (14 atoms, 324 k-points): 12 s on 16 vCPUs (Intel Xeon).", "r²SCAN relaxation (14 atoms, 140 k-points, 5 steps): 15 s on 16 vCPUs (AMD EPYC).", "r²SCAN single point with band energies (14 atoms, 168 k-points, bands at 174 k-points): 18 s on 16 vCPUs (AMD EPYC).", "Together these used 18 vCPU-minutes."]}}